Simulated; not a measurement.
{"formula": "CaMg5Sb4", "space_group": "P-3m1", "property": "band gap", "method": {"name": "HSE06, without phonons or spin–orbit coupling, but for the values that name the coupling", "program": "dft"}, "notes": ["HSE06's band edges were sought on its k-mesh, at points where the ground state's bands lie at or near their edges, and where its own levels pointed to a narrower gap. So a place that symmetry doesn't fix is usually taken from those bands, and is only rough.", "The change that spin–orbit coupling makes to the gap is from HSE06 made self-consistent with it.", "In our tests on 16 gaps under 4 eV, HSE06 with the coupling was 0.2 eV narrower than measured on average, and it can be 1 eV narrower in an ionic crystal.", "Coordinates of k are in the reciprocal axes of the conventional cell."], "structure": {"cell": {"a": 4.599, "c": 14.75}, "sites": [["Ca", "1a", 0, 0, 0], ["Mg", "1b", 0, 0, 0.5], ["Mg", "2d", "1/3", "2/3", 0.1907], ["Mg", "2d", "1/3", "2/3", 0.6769], ["Sb", "2d", "1/3", "2/3", 0.3889], ["Sb", "2d", "1/3", "2/3", 0.874]], "relaxed_in": "r²SCAN+rVV10", "starting_structure": "a calculated one, made by putting other elements into a structure from the Materials Project or the Crystallography Open Database and relaxing it with the learned potential PET-OMat"}, "values": {"band_gap_eV": 0.82, "gap_type": "indirect", "valence_top_at": "Γ", "conduction_bottom_at": "near k = (0, 0.45, 0.2)", "least_direct_gap_eV": 1.89, "least_direct_gap_at": "Γ", "band_gap_with_spin_orbit_eV": 0.67, "least_direct_gap_with_spin_orbit_eV": 1.74}, "ground_state": {"method": "r²SCAN+rVV10", "program": "dft", "energy_above_hull_meV_per_atom": 5, "band_gap_eV": 0.75, "band_gap_with_spin_orbit_eV": 0.61, "magnetic_order": "none"}, "notes_on_the_results": {"on_the_method": {"known_error": "In our tests on 27 semiconductors to which it gave under 1 eV, HSE06 missed the measured gap by 0.2 eV on average."}}, "run_times": {"this_property": ["HSE06 single point with band energies, 2 runs (10 atoms, bands at 2 k-points): 25 s (36 k-points) and 37 s (72 k-points) on 16 vCPUs (AMD EPYC).", "HSE06+SOC single point with band energies (10 atoms, 36 k-points, bands at 2 k-points): 96 s on 32 vCPUs (AMD EPYC).", "Together these used 68 vCPU-minutes."]}}